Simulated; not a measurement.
{"formula": "Ba2TaO5", "space_group": "Pnma", "property": "band gap", "method": {"name": "HSE06, without phonons or spin–orbit coupling, but for the values that name the coupling", "program": "dft", "known_error": "We have no test on such magnets, and in our tests on 44 magnetic insulators of 3d metals HSE06 missed the measured gap by 0.7 eV on average."}, "notes": ["HSE06's band edges were sought on its k-mesh, at points where the ground state's bands lie at or near their edges, and where its own levels pointed to a narrower gap. So a place that symmetry doesn't fix is usually taken from those bands, and is only rough.", "That is with the moments along c, and is only an estimate, since a magnet's band edges may be other states in the two methods.", "Coordinates of k are in the reciprocal axes of the conventional cell.", "The remaining notes are on the crystal's structure and ground state.", "r²SCAN can choose the wrong magnetic order, or give one to a crystal that really has none."], "caution": "The crystal's structure or ground state is in some doubt; see the notes after the results.", "structure": {"cell": {"a": 7.632, "b": 5.863, "c": 11.457}, "sites": [["Ba", "4c", 0.0205, 0.25, 0.2165], ["Ba", "4c", 0.3346, 0.25, 0.9158], ["Ta", "4c", 0.3034, 0.25, 0.5623], ["O", "4a", 0, 0, 0], ["O", "4c", 0.2248, 0.25, 0.402], ["O", "4c", 0.4955, 0.25, 0.6763], ["O", "8d", 0.1685, 0.0059, 0.6171]], "relaxed_in": "r²SCAN", "starting_structure": "a calculated one from the Alexandria database"}, "values": {"band_gap_eV": 2.25, "gap_type": "direct", "valence_top_at": "near k = (0, 0, 0.33)", "conduction_bottom_at": "near k = (0, 0, 0.33)", "least_direct_gap_eV": 2.25, "band_gap_with_spin_orbit_eV": 2.25, "sizes_of_the_largest_moments_within_atomic_spheres_μB": {"O": 0.65}}, "ground_state": {"method": "r²SCAN", "program": "dft", "energy_above_hull_meV_per_atom": 86, "band_gap_eV": 1.09, "band_gap_with_spin_orbit_eV": 1.09, "magnetic_order": "ferromagnetic", "kind_of_order_is_decided_in_this_method": false}, "notes_on_the_results": {"notes": ["Both edges belong to the minority spin.", "Spin–orbit coupling doesn't change the gap in r²SCAN on this structure, and so is taken not to change HSE06's.", "The remaining notes are on the crystal's structure and ground state.", "The magnetic order is undecided, since the lowest states are too close to rank with confidence."]}, "run_times": {"this_property": ["HSE06 single point with band energies (32 atoms, 18 k-points, bands at 9 k-points, spin-polarised): 1.8 min on 16 vCPUs (Intel Xeon)."]}}